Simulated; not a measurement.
{"formula": "KBaTaS4", "space_group": "P2_1/m", "property": "band gap", "method": {"name": "HSE06, without phonons or spin–orbit coupling, but for the values that name the coupling", "program": "dft", "known_error": "In our tests on 150 semiconductors to which it gave 1 to 4 eV, HSE06 missed the measured gap by 0.3 eV on average, and was up to about 1 eV too narrow in ionic ones."}, "notes": ["The change that spin–orbit coupling makes to the gap is from HSE06 made self-consistent with it.", "Coordinates of k are in the reciprocal axes of the conventional cell."], "caution": "The crystal's structure or ground state is in some doubt; see the notes after the results.", "values": {"band_gap_eV": 3.47, "gap_type": "direct", "valence_top_at": "Γ", "conduction_bottom_at": "Γ", "least_direct_gap_eV": 3.47, "band_gap_with_spin_orbit_eV": 3.47, "least_direct_gap_with_spin_orbit_eV": 3.47}, "structure": {"cell": {"a": 7.168, "b": 6.889, "c": 8.779, "beta": 107.77}, "sites": [["K", "2e", 0.2077, 0.25, 0.4278], ["Ba", "2e", 0.2717, 0.25, 0.9485], ["Ta", "2e", 0.7057, 0.25, 0.7909], ["S", "2e", 0.8785, 0.25, 0.0563], ["S", "2e", 0.9086, 0.25, 0.637], ["S", "4f", 0.4993, 0.0081, 0.2581]], "relaxed_in": "r²SCAN+rVV10", "starting_structure": "a calculated one from the Alexandria database"}, "ground_state": {"method": "r²SCAN+rVV10", "program": "dft", "energy_above_hull_meV_per_atom": 16, "band_gap_eV": 2.85, "band_gap_with_spin_orbit_eV": 2.85, "magnetic_order": "none"}, "notes_on_the_results": {"notes": ["The valence bands are as high at a point near k = (0.21, 0, 0.03), to within 0.01 eV.", "The remaining notes are on the crystal's structure and ground state.", "The crystal lies 16 meV per atom above another structure of this formula, one built by analogy with a form of RbBaTaS₄, in space group Pnma."]}, "run_times": {"this_property": ["HSE06 single point with band energies, 2 runs (14 atoms): 11 s (12 k-points, bands at 1 k-point) and 22 s (24 k-points, bands at 6 k-points) on 16 vCPUs.", "HSE06+SOC single point with band energies (14 atoms, 12 k-points, bands at 1 k-point): 73 s on 16 vCPUs (Intel Xeon).", "Together these used 28 vCPU-minutes."]}}